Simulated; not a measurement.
{"formula": "MgCo3MnO8", "space_group": "C2", "property": "electric field gradients and quadrupole couplings", "method": {"name": "r²SCAN+U (U = 2.3 eV on Co and 1.7 eV on Mn)", "program": "dft", "known_error": "In our tests on 74 crystals, none a known magnet or with a U, 83 quadrupole couplings lay typically 10% from the measured ones, but small ones can be far off, and in four salts with nearly degenerate d orbitals Fe's Mössbauer splittings were mostly 1.6 to 3 times too large."}, "notes": ["The gradients are for atoms at rest. Vzz is the tensor's principal value of largest size. A coupling is the size of eQVzz/h, for the isotope's tabulated quadrupole moment Q (Stone, IAEA, INDC(NDS)-0833, 2021). A site's number counts its element's sites in the structure's order.", "The remaining notes are on the crystal's structure and ground state.", "In our tests on oxides, the gap in r²SCAN with a U missed measured ones by 0.5 eV on average, and was about as often too wide as too narrow.", "r²SCAN+U can choose the wrong magnetic order, or give one to a crystal that really has none."], "caution": "Some of these results are doubtful; see the notes after them.", "structure": {"cell": {"a": 9.68, "b": 5.608, "c": 6.811, "beta": 134.11}, "sites": [["Mg", "2a", 0, 0, 0], ["Co", "2b", 0, 0.7515, 0.5], ["Co", "4c", 0.2395, 0.496, 0.4756], ["Mn", "2b", 0, 0.2427, 0.5], ["O", "4c", 0.0661, 0.2331, 0.2936], ["O", "4c", 0.0677, 0.7589, 0.2967], ["O", "4c", 0.1788, 0.9928, 0.7047], ["O", "4c", 0.1841, 0.4975, 0.6942]], "relaxed_in": "r²SCAN+U (U = 2.3 eV on Co and 1.7 eV on Mn)", "starting_structure": "a calculated one from the Materials Project"}, "values": {"sites": {"Mg": {"Vzz_1e21_V_per_m2": -1.28, "asymmetry": 0.92, "isotope": "25Mg", "quadrupole_coupling_size_MHz": 6.14, "highest_NQR_line_MHz": 1.64}, "Co1": {"Vzz_1e21_V_per_m2": 14.3, "asymmetry": 0.23, "Vzz_axis": "at 57° to its shortest bond (to O)", "isotope": "59Co", "quadrupole_coupling_size_MHz": 145, "highest_NQR_line_MHz": 30.9}, "Co2": {"Vzz_1e21_V_per_m2": -1.71, "asymmetry": 0.48, "isotope": "59Co", "quadrupole_coupling_size_MHz": 17.4, "highest_NQR_line_MHz": 3.63}, "Mn": {"Vzz_1e21_V_per_m2": 1.65, "asymmetry": 0.39, "isotope": "55Mn", "quadrupole_coupling_size_MHz": 13.1, "highest_NQR_line_MHz": 3.83}, "O1": {"Vzz_1e21_V_per_m2": -2.35, "asymmetry": 0.2, "isotope": "17O", "quadrupole_coupling_size_MHz": 1.45, "highest_NQR_line_MHz": 0.433}, "O2": {"Vzz_1e21_V_per_m2": 3.85, "asymmetry": 0.82, "isotope": "17O", "quadrupole_coupling_size_MHz": 2.38, "highest_NQR_line_MHz": 0.65}, "O3": {"Vzz_1e21_V_per_m2": 4.9, "asymmetry": 0.78, "isotope": "17O", "quadrupole_coupling_size_MHz": 3.03, "highest_NQR_line_MHz": 0.832}, "O4": {"Vzz_1e21_V_per_m2": 2.76, "asymmetry": 0.89, "isotope": "17O", "quadrupole_coupling_size_MHz": 1.71, "highest_NQR_line_MHz": 0.46}}}, "ground_state": {"method": "r²SCAN+U", "program": "dft", "energy_above_hull_meV_per_atom": 79, "magnetic_order": "antiferromagnetic"}, "notes_on_the_results": {"notes": ["By Löwdin's projections, Co1's d orbitals hold 7.06 electrons, and dxy + dx²−y² − (dxz + dyz)/2 − dz² is +0.42, with z along the axis of Vzz; Co2's d orbitals hold 7.30 electrons, and dxy + dx²−y² − (dxz + dyz)/2 − dz² is −0.09, with z along the axis of Vzz. These counts move charge from anions to cations, so they compare only between sites with like neighbours, and to about 0.03 electron. A positive imbalance makes Vzz more positive, but uneven p orbitals, which aren't counted, often outweigh it.", "The gradients are those of the magnetic state, whose order, uneven filling of the orbitals or slight distortion can give a site a gradient or an asymmetry that the structure's symmetry forbids. Where it makes a site's atoms differ, the largest is given. Vzz runs from −1.71 to −1.66 at Co2. An NQR line leaves out the hyperfine field of that order, which would split it.", "Where the asymmetry is near 1, Vzz's sign and axis say little.", "The remaining notes are on the crystal's structure and ground state.", "Another structure of this formula, one from the Materials Project in space group Cm, lies 11 meV per atom below the crystal.", "The electrons with a U may settle in several states, and this is the lowest that a search found in this cell."]}, "run_times": {"this_property": ["r²SCAN+U single point with electric field gradients (26 atoms, 160 k-points, spin-polarised): 3.9 min on 16 vCPUs (AMD EPYC).", "r²SCAN+U single point (26 atoms, 160 k-points, spin-polarised): 4.3 min on 16 vCPUs (AMD EPYC).", "Together these used 2.2 vCPU-hours."]}}